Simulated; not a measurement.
{"formula": "InSnF3", "space_group": "Cmc2_1", "property": "spin–orbit splittings at the band edges", "method": {"name": "r²SCAN with spin–orbit coupling", "program": "dft", "known_error": "In our tests on 11 semiconductors with no atom heavier than tellurium, r²SCAN's split-off energies were typically 5% under the measured ones (in Carrier and Wei, arXiv:cond-mat/0403409), while its gaps are usually too narrow, and its spin splittings have had only one test against measurement (Sakano et al., arXiv:1205.3005)."}, "notes": ["The bands, and so the gap, were made self-consistent with spin–orbit coupling, with no atom moved.", "Coordinates of k are in the reciprocal axes of the conventional cell.", "The remaining notes are on the crystal's structure and ground state.", "The gap of a halide in r²SCAN+rVV10 is typically 25 to 35% too narrow, by our tests."], "caution": "The crystal's structure or ground state is in some doubt; see the notes after the results.", "values": {"r²SCAN_gap_without_the_coupling_eV": 2.64, "r²SCAN_gap_with_the_coupling_eV": 2.61, "valence_top_at": "near k = (0.32, 0.95, 0)", "conduction_bottom_at": "near k = (0, 0, 0.38)", "valence_spin_splitting_meV": 12, "conduction_spin_splitting_meV": 0}, "structure": {"cell": {"a": 3.629, "b": 15.592, "c": 6.467}, "sites": [["In", "4a", 0, 0.1536, 0], ["Sn", "4a", 0, 0.413, 0.0034], ["F", "4a", 0, -0.0005, 0.5759], ["F", "4a", 0, 0.1676, 0.6311], ["F", "4a", 0, 0.4224, 0.3292]], "relaxed_in": "r²SCAN+rVV10", "starting_structure": "a calculated one from the Alexandria database"}, "ground_state": {"method": "r²SCAN+rVV10", "program": "dft", "energy_above_hull_meV_per_atom": 116, "magnetic_order": "none"}, "notes_on_the_results": {"notes": ["Without the coupling, neither edge is a threefold level that lies clear of the other bands, so no split-off energy is given.", "Spins at the valence edge: the band's two branches lie 12 meV apart. The edge is a valley away from the k-points at which time reversal makes them meet, so it has no linear coefficient.", "Spins at the conduction edge: the band's two branches lie within 1 meV of each other. The edge lies 0.121 Å⁻¹ from the zone-boundary point k = (0, 0, 0.5), where time reversal makes them meet, and 113 meV lower than the band there. That is more than the splitting, so the edge has been moved by something else, and no linear coefficient describes it.", "The remaining notes are on the crystal's structure and ground state.", "The crystal's relaxation moved far from the starting structure."]}, "run_times": {"this_property": ["r²SCAN single point, 2 runs (10 atoms): 9 s (60 k-points) and 18 s (200 k-points) on 4 vCPUs (Intel Xeon).", "r²SCAN single point with band energies, 5 runs (10 atoms, 60 k-points): from 9 s (bands at 7 k-points) to 21 s (bands at 73 k-points) on 4 vCPUs (Intel Xeon), summing to 67 s.", "r²SCAN+SOC single point with band energies (10 atoms, 60 k-points, with a search for the band edges over many further k-points): 18 s on 16 vCPUs (AMD EPYC).", "Together these used 11 vCPU-minutes."]}}